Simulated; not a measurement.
{"formula": "MoO3", "space_group": "P6_3/m", "property": "point defect", "of": {"defect": "Ni on Mo's site"}, "method": {"name": "r²SCAN supercell at one k-point, searched from several starting structures in PBEsol, corrected for its size, and set against HSE06's band edges", "program": "VASP 6.6.1, with our DFT code for the band edges and the permittivity, and pydefect 0.10.1 for the correction", "known_error": "Twenty-nine levels of Ti to Cu, nearly all in tetrahedral semiconductors, were 0.2 eV from measured ones on average, but both in gaps of over 3.5 eV were 0.8 too high; formation energies were 0.5 eV off for Schottky and Frenkel pairs, nearly all in halides, and a like calculation of neutral oxygen vacancies was 0.8 eV off."}, "notes": ["Charges from +4 to −4 were calculated, in a supercell of 72 atoms whose images lie 10.7 Å apart. There, at one mean-value k-point, away from Γ, VASP relaxed 49 defect structures with PBEsol, and then, with r²SCAN, the best at each charge that the defect held. A relaxation stops, often at its first step in the second functional, once it is predicted to gain under 4 meV more in the first or 8 meV in the second, and that gain is counted. One that runs out of steps may have up to 50 meV left. The size correction (after Kumagai and Oba) uses a static permittivity of 7.7 to 15.1 by axis.", "Only the nearest neighbours are listed, so longer bonds may be left out.", "The remaining notes are on the crystal's structure and ground state.", "In a wide-gap oxide of Ti, V, Nb, Ta, Mo or W, the gap in r²SCAN is typically 0 to 15% below the measured edge of absorption, by our tests."], "caution": "Some of these results are doubtful; see the notes after them.", "structure": {"cell": {"a": 10.745, "c": 3.692}, "sites": [["Mo", "6h", 0.1086, 0.461, 0.25], ["O", "6h", 0.0141, 0.2818, 0.25], ["O", "6h", 0.2153, 0.7155, 0.25], ["O", "6h", 0.5013, 0.422, 0.25]], "relaxed_in": "r²SCAN", "starting_structure": "a calculated one from the Open Quantum Materials Database"}, "values": {"stable_charges": null, "transition_levels": null, "formation_energy_with_fermi_level_at_valence_band_top_eV": null, "formation_energy_with_fermi_level_in_mid_gap_eV": null}, "ground_state": {"method": "r²SCAN", "program": "our DFT code", "energy_above_hull_meV_per_atom": 45, "magnetic_order": "none"}, "notes_on_the_results": {"notes": ["The band edges are HSE06's, by our DFT code, 4.3 eV apart. Aligned by the mean electrostatic potential, HSE06's valence-band top lies 0.74 eV below r²SCAN's, and its conduction-band bottom 0.42 eV above r²SCAN's, whose gap is 3.16 eV with the supercell's settings. Unless it is said below, a deep level stays put while those edges move, so its depth changes by that edge's shift.", "The defect's levels aren't settled, since at a charge of +4 the whole cell rearranged. Started from the same rearrangement, the perfect supercell gains nothing that matters in PBEsol, so the rearrangement is the defect's own, and reaches too far for this cell.", "The study goes on without counting those runs of the defect, so none of the numbers below is settled. That leaves no calculated state at a charge of +4, though one there may be stable. It may lie far lower, so any formation energy below may be far too high, and any charge beyond those that were calculated is a guess. As the Fermi level rises through the gap, the defect's charge goes from +2 to +1, then 0, then −1, then −3. (+2/+1) lies 0.69 eV above the valence-band top and 3.63 eV below the conduction-band bottom. (+1/0) lies 1.39 eV above the valence-band top and 2.93 eV below the conduction-band bottom. (0/−1) lies 2.68 eV above the valence-band top and 1.64 eV below the conduction-band bottom. (−1/−3) lies 3.91 eV above the valence-band top and 0.41 eV below the conduction-band bottom. It takes more than one electron at once (negative U), and there the charge −2 lies 0.14 eV higher.", "At a charge of −3, with three unpaired electrons and 91% of the atoms' spin on one Ni and one O, it has 3 O at 1.65 to 2.07 Å, where Mo had 4 O at 1.67 to 1.96 Å (of which 1 O is now 2.34 Å away), and lies 0.5 Å off the site. At a charge of −1, with three unpaired electrons and 55% of the atoms' spin on one Ni, it has 6 O at 1.92 to 2.09 Å, where Mo had 5 O at 1.67 to 2.25 Å, and lies 0.6 Å off the site, and one O atom has moved 1.4 Å off its site, and two O have formed a bond of 1.34 Å. At a charge of 0, with two unpaired electrons and 89% of the atoms' spin on one Ni and two O, it has 5 O at 1.81 to 1.94 Å, where Mo had 4 O at 1.67 to 1.96 Å (of which 1 O is now 2.22 Å away), and lies 0.6 Å off the site, and one O atom has moved 1.1 Å off its site, and two O have formed a bond of 1.29 Å. At a charge of +1, with one unpaired electron and 91% of the atoms' spin on two O and one Ni, it has 6 O at 1.82 to 1.91 Å, where Mo had 4 O at 1.67 to 1.96 Å, and lies 0.6 Å off the site, and one O atom has moved 1.0 Å off its site, and two O have formed a bond of 1.28 Å. At a charge of +2, with four unpaired electrons and 69% of the atoms' spin on one Ni and two O, it has 4 O at 1.77 to 1.85 Å, where Mo had 4 O at 1.67 to 1.96 Å (of which 2 O are now 2.28 to 3.19 Å away), and lies 0.8 Å off the site, and one O atom has moved 1.8 Å off its site, and two O have formed a bond of 1.21 Å.", "Formation energy, not settled: 1.64 eV with the Fermi level in mid-gap (−0.44 eV at the valence-band top and −0.83 eV at the conduction-band bottom), with chemical potentials, counted from the elements at 0 K, of −2.89 eV for Ni and −8.14 eV for Mo, in equilibrium with solid Mo₉O₂₆ from the Materials Project and solid NiMoO₄ from the Materials Project. By these energies the crystal can't form from O₂ at 1000 K and 1 bar (−1.10 eV for O), so, of the growths that its competing phases allow, the one that needs the least of that gas is taken, whether or not it is the best. Where the energy is below zero, the defect would form until it had moved the Fermi level. These energies put the crystal 11 meV per atom above its competing phases of other formulas, which is within the functional's error, so it is taken as level with them, which narrows the chemical potentials' range or fixes them.", "At a charge of −1 the defect can capture a hole from the valence-band top, which frees 2.68 eV. Its luminescence isn't settled, since its levels aren't, so these numbers are only for information. The atoms then move, by 3.0 amu^½ Å in mass-weighted distance, and give 1.05 eV to phonons, so the emission peaks at 1.63 eV. Of that relaxation, 0.29 eV is the correction for the cell's size, mostly for the ions' polarisation beyond it. The motion and its forces are only those within the cell. By the forces that set off that motion, the phonons' mean energy is 74 meV, and so the Huang–Rhys factor is 14. That makes the band 0.66 eV wide at half its height in the cold, and 0.70 eV at 300 K. The two states' parabolas cross 0.63 eV up, which is the classical barrier to capture without light. Any error in HSE06's gap passes into these energies.", "At a charge of +4 at least one starting structure didn't settle, or rearranged the whole cell, and is left out. Where Ni has a partly filled d or f shell, its levels are less sure, since r²SCAN misplaces such a shell. At a charge of −4 a state with four unpaired electrons lay lowest in PBEsol, but had some of its charge in a band. So the one that was kept, with no unpaired electrons, may be an excited state, and that charge more stable than it seems.", "These further numbers aren't settled. A state at a charge of +4 isn't counted, since the whole cell rearranged. If it is counted, then by r²SCAN's own states, at +4, +2, +1, 0, −1, −2, −3 and −4, (+4/+2) lies 0.52 eV above the valence-band top.", "The remaining notes are on the crystal's structure and ground state.", "The crystal lies 45 meV per atom above another structure of this formula, one from the Materials Project in space group P2_1/c.", "Another structure of this formula, a measured one (COD 9014987) in space group Pnma, lies 17 meV per atom below the crystal."]}, "run_times": {"this_property": ["Our DFT code, r²SCAN single point (24 atoms, 54 k-points): 16 s on 4 vCPUs (Intel Xeon).", "Our DFT code, HSE06 single point with band energies, 2 runs (24 atoms, 20 k-points): 56 s (bands at 1 k-point) and 1.8 min (bands at 2 k-points) on 16 vCPUs (Intel Xeon).", "Our DFT code, r²SCAN single point with band energies (24 atoms, 72 k-points, bands at 4 k-points): 12 s on 4 vCPUs (Intel Xeon).", "Our DFT code, r²SCAN DFPT Γ-point phonons, permittivity and Born charges with their ground state (24 atoms, 54 k-points, further k-points of its own for the field's response): 58 s on 16 vCPUs (AMD EPYC).", "pydefect, finite-size charge corrections, 56 runs: 2 to 3 s each on 4 vCPUs, summing to 2.1 min.", "Its runs, timed or not, include those on the perfect crystal, and any on an element, but not those behind its hull of competing phases."]}}